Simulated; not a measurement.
{"series": "Interstitial Ni at the dislocations of 3C-SiC", "what_changes": "the dislocation", "about": "These values are gathered from the members' own records, and the series may have further members that aren't given here. A pair of members is compared in the methods that have both. The methods disagree on it if two put it in opposite orders, each by more than any stated margin, and it's otherwise too close to tell if one is within that margin. Signs are counted likewise. A percentage is null where the mean size is within the margin. Agreement between methods doesn't show that they're right.", "quantities": [{"quantity": "the binding energy at the best place found, with the Fermi level at mid-gap unless a note says otherwise, in eV (positive for attraction)", "methods_and_checks": ["Plane-wave PAW DFT, on periodic arrays of dislocations 1 to 4 nm apart. r²SCAN relaxed the structures, and the other methods are single points. This kind of calculation missed its small check against measurements. In Si, r²SCAN binds neutral O 44% and neutral B 90% more strongly than measured, and neutral Au 53% more weakly, though measurements average over sites. A weaker check of sites, mostly against images of nitride alloys, passed with 9 of 10: in eight cases in GaN, AlN and diamond (four from one experiment) r²SCAN puts the solute on the observed side of the core, as its size alone would, and in GaN it picks the dislocation that gathers more Al, but not the one that gathers more Mg. Binding energies in other hosts, and the charge levels, are unchecked."], "members": [{"member": "90° Shockley partial (C core; double period)", "r²SCAN": 1.72, "HSE06": 1.6, "dielectric-dependent r²SCAN hybrid": 1.76}, {"member": "90° Shockley partial (Si core; double period)", "note": "Its charge is +1 at the core and 0 in the perfect crystal.", "r²SCAN": 1.49, "HSE06": 1.74, "dielectric-dependent r²SCAN hybrid": 1.69}, {"member": "30° Shockley partial (C core)", "note": "Its record lists doubts.", "r²SCAN": 1.79, "HSE06": 1.62, "dielectric-dependent r²SCAN hybrid": 1.82}, {"member": "30° Shockley partial (Si core)", "note": "Its charge is +1 at the core and 0 in the perfect crystal.", "r²SCAN": 1.18, "HSE06": 1.76, "dielectric-dependent r²SCAN hybrid": 1.61}, {"member": "Lomer edge dislocation (C core)", "note": "Its charge is +1 at the core and 0 in the perfect crystal. Its record lists doubts.", "r²SCAN": 1.76, "HSE06": 2.19, "dielectric-dependent r²SCAN hybrid": 2.11}, {"member": "Lomer edge dislocation (Si core)", "note": "Its record lists doubts.", "r²SCAN": 3.39, "HSE06": 3.29, "dielectric-dependent r²SCAN hybrid": 3.39}, {"member": "perfect screw dislocation (glide set)", "r²SCAN": 2.43, "HSE06": 2.33, "dielectric-dependent r²SCAN hybrid": 2.46}], "agreement": {"margin": 0.03, "all methods": {"on_each_member's_sign": {"agree": 7, "disagree": 0}, "on_each_pair's_order": {"agree": 14, "disagree": 4, "too_close_to_tell": 3}}, "HSE06 against r²SCAN": {"on_each_member's_sign": {"agree": 7, "disagree": 0}, "on_each_pair's_order": {"agree": 14, "disagree": 4, "too_close_to_tell": 3}, "mean_difference": 0.11, "mean_absolute_difference_as_percent_of_the_mean_size": 12.7, "mean_absolute_difference_in_changes_between_members_as_percent_of_their_mean_size": 43.1}, "dielectric-dependent r²SCAN hybrid against r²SCAN": {"on_each_member's_sign": {"agree": 7, "disagree": 0}, "on_each_pair's_order": {"agree": 20, "disagree": 0, "too_close_to_tell": 1}, "mean_difference": 0.154, "mean_absolute_difference_as_percent_of_the_mean_size": 7.8, "mean_absolute_difference_in_changes_between_members_as_percent_of_their_mean_size": 24.5}}}]}